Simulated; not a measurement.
{"formula": "Y2NiPdGa4", "space_group": "Amm2", "property": "plasma frequency and Fermi velocity", "method": {"name": "r²SCAN", "program": "The DFT code and BoltzTraP2 26.3.1", "known_error": "In our tests on 28 metals, its plasma frequencies missed the measured ones by 13% in the median and were mostly too high, most of all in the magnets Fe and FeSn, at 1.7 and 2.6 times the measured."}, "notes": ["BoltzTraP2 interpolated the bands from 630 irreducible k-points. The sums over the Fermi surface are at 300 K, without spin–orbit coupling. The plasma frequency is Drude's, unscreened. All electrons are taken to have one mean free path λ, which isn't calculated. Correlations that make electrons heavier are left out."], "structure": {"cell": {"a": 6.609, "b": 4.26, "c": 10.072}, "sites": [["Y", "2a", 0, 0, 0], ["Y", "2b", 0.5, 0, 0.1603], ["Ni", "2a", 0, 0, 0.2853], ["Pd", "2b", 0.5, 0, 0.8738], ["Ga", "4c", 0.1892, 0, 0.7141], ["Ga", "4c", 0.2974, 0, 0.4426]], "relaxed_in": "r²SCAN", "starting_structure": "a calculated one from the Open Quantum Materials Database"}, "values": {"plasma_frequency_eV": 3.99, "rms_fermi_velocity_1e5_m_per_s": 5.28, "resistivity_times_mean_free_path_1e-16_ohm_m2": 17.1, "lowest_plasma_frequency_eV": 3.31, "highest_plasma_frequency_eV": 4.68, "resistivity_times_mean_free_path_along_best_axis_1e-16_ohm_m2": 12.3, "resistivity_times_mean_free_path_along_worst_axis_1e-16_ohm_m2": 23.2}, "ground_state": {"method": "r²SCAN", "program": "dft", "energy_above_hull_meV_per_atom": 21, "magnetic_order": "none"}, "notes_on_the_results": {"notes": ["The plasma frequency is 4.68 eV along b, 3.87 along c and 3.31 along a, with a root mean square of 3.99. On their own k-mesh, these sums have 0.39 states per eV and atom at the Fermi level.", "The resistivity times λ is 12.3 × 10⁻¹⁶ Ω m² along b, 19.5 along c and 23.2 along a, with a harmonic mean of 17.1."]}, "run_times": {"this_property": ["r²SCAN single point with band energies (8 atoms, 288 k-points, bands at 108 k-points): 27 s on 4 vCPUs (AMD EPYC).", "r²SCAN single point with band energies, 4 runs (8 atoms, 288 k-points): from 12 s (bands at 261 k-points) to 19 s (bands at 630 k-points) on 16 vCPUs (AMD EPYC), summing to 60 s.", "BoltzTraP2, band interpolation and Boltzmann transport, 3 runs (8 atoms, 7 bands): from 4 s (108 irreducible k-points) to 8 s (630 irreducible k-points) on 4 vCPUs (AMD EPYC), summing to 17 s.", "Together these used 19 vCPU-minutes."]}}